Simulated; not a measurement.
{"formula": "SrMgPdGe2", "space_group": "I-4m2", "property": "optical response and colour of a metal", "method": {"name": "r²SCAN", "program": "dft", "known_error": "In our tests on 21 metals, its reflectance near 633 nm missed the measured one by 4 percentage points in the median, but by 19 to 28 in copper, TiN and AuAl₂, and in an earlier test by 38 in VN."}, "notes": ["The spectrum is that of independent particles, without local fields or spin–orbit coupling. The free electrons' damping isn't calculated, but taken as 0.1 eV. The transitions between bands are smeared by 0.1 eV, and their lifetimes, which would smooth peaks and dips, are left out.", "A reflectance is a flat surface's at normal incidence, and the colour is that of its mirror reflection in daylight. They and ε are means over polarisations. The film is free-standing and has that mean ε, and the sunlight is AM1.5G. The sphere is far smaller than the wavelength, and a value for a range is a mean over photon energy. The dip is the lowest clear local minimum from 390 to 750 nm, and its place is only rough.", "The lowest plasmon is taken as the first energy at which ε₁ rises through zero with an ε₂ under 2, or under 5 if that zero is sharp. The strongest peak of energy loss can lie far higher. Over 8 eV ε₁ often grazes zero, so the plasmon can be many eV wide, and another zero could have counted. Its energy hasn't been tested against measurement."], "structure": {"cell": {"a": 4.317, "c": 11.159}, "sites": [["Sr", "2a", 0, 0, 0], ["Mg", "2c", 0, 0.5, 0.25], ["Pd", "2d", 0, 0.5, 0.75], ["Ge", "4e", 0, 0, 0.3876]], "relaxed_in": "r²SCAN", "starting_structure": "a calculated one from the Alexandria database"}, "values": {"unscreened_plasma_energy_of_free_electrons_eV": 4.32, "least_unscreened_plasma_energy_over_polarisations_eV": 4.09, "polarisation_of_plasmon_and_onset": "none, as they are those of the mean ε", "lowest_plasmon_eV": 13.82, "interband_onset_eV": null, "reflectance_percent": {"450 nm": 45, "550 nm": 42, "633 nm": 39, "650 nm": 39}, "permittivity_at_633_nm": {"ε1": 2.9, "ε2": 13}, "dip_in_reflectance": {"wavelength_nm": 740, "reflectance_percent": 35}, "interband_ε2": {"0.5 eV": 29, "0.75 eV": 31, "1 eV": 23, "1.25 eV": 15, "1.5 eV": 9.1, "2 eV": 13, "3 eV": 13, "5 eV": 8.7}, "colour_CIELAB": {"L*": 70, "a*": 0, "b*": -4, "C*": 4}, "sunlight_absorbed_by_an_opaque_piece_percent": 49, "daylight_through_a_10_nm_film_percent": 35, "width_of_hyperbolic_range_eV": 0.0, "absorption_of_a_small_sphere_in_water_um2_per_um3": {"400 to 700 nm": 16, "700 to 1350 nm": 11}, "mean_interband_ε2_from_800_to_2500_nm": 22}, "ground_state": {"method": "r²SCAN", "program": "dft", "energy_above_hull_meV_per_atom": 14, "magnetic_order": "none"}, "notes_on_the_results": {"notes": ["The free electrons' plasma energy is 4.32 eV (4.4 across c and 4.1 along c). The mean ε₁ first rises through zero at 1.58 eV, but with an ε₂ of 8.8 that is too damped to count as a plasmon. The lowest zero that is sharp, or has little loss, is the plasmon at 13.82 eV.", "Up to 8 eV, the mean ε₂ of the transitions between bands has local peaks of 33 at 0.7 eV, 13 at 2.0 eV, 14 at 2.9 eV and 9.6 at 4.5 eV. It is already over 1 at 0.3 eV, the lowest energy that is looked at, so no onset is given. A clear window, in which it stays under 1 just above the plasmon, is looked for only where the plasmon lies under 5 eV.", "At 633 nm, by axis, ε is 3.4 + 7.1i across c and 1.8 + 26i along c. Depending on the polarisation, it reflects 30% across c and 57% along c, a contrast of 26 points by the unrounded values.", "Between 0.5 and 5 eV, a small sphere of it in water absorbs with its most prominent peak at 1.52 eV, where its cross-section for each volume is 19 μm² per μm³ and ε is −1.6 + 6.3i for the polarisation that absorbs most. By 5 eV that cross-section has risen further, to 57. The sphere's plasmon needs ε₁ near −3.5 and a small ε₂.", "From 2.01 eV to 3.03 eV, ε₁ is negative for one polarisation and positive for another, and that is the widest of several such stretches. But to count as hyperbolic it has to be larger in size than ε₂ in both, and no such range is 0.05 eV wide. Within that stretch it comes nearest at 2.44 eV, where ε is 5.6 + 8.2i across c and −6.7 + 15i along c."]}, "run_times": {"this_property": ["r²SCAN single point with independent-particle optics (5 atoms, 576 k-points, 75 bands, k·p interpolation between the k-points): 45 s on 4 vCPUs (AMD EPYC)."]}}